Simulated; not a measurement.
{"formula": "BaPt2Ga", "space_group": "P6_3/mmc", "property": "Bader charges", "method": {"name": "r²SCAN, with Bader's analysis of the density", "program": "our DFT code", "known_error": "In our tests on over 100 crystals, our DFT code's and VASP's mean charges of an element differed by 0.01 e in the median, and by about 0.3 e at most, in perchlorates, where our DFT code's match a calculation with all the electrons."}, "notes": ["A Bader charge is not an oxidation state: in a salt it's usually smaller, and in an alloy it also counts how the atoms share the space.", "Our own script averages the atoms' charges, and gives any maximum of the density on a bond between two like atoms of a non-metal or metalloid to those atoms.", "Electrons between the atoms, as in an electride, count as an atom's unless the density has a maximum there.", "The values leave out spin–orbit coupling."], "structure": {"cell": {"a": 4.422, "c": 11.226}, "sites": [["Ba", "2c", "1/3", "2/3", 0.25], ["Pt", "4f", "1/3", "2/3", 0.5435], ["Ga", "2a", 0, 0, 0]], "relaxed_in": "r²SCAN", "starting_structure": "a calculated one from the Alexandria database"}, "values": {"mean_charges_e": {"Ba": 1.32, "Pt": -0.93, "Ga": 0.53}, "mean_basin_volumes_Å3": {"Ba": 27.7, "Pt": 25.4, "Ga": 16.6}}, "ground_state": {"method": "r²SCAN", "program": "our DFT code", "energy_above_hull_meV_per_atom": 65, "magnetic_order": "none"}, "run_times": {"this_property": ["Our DFT code, r²SCAN single point with Bader charges (8 atoms, 605 k-points): 22 s on 4 vCPUs (Intel Xeon)."]}}